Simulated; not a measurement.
{"formula": "Cu2InAlSe4", "space_group": "I-4", "property": "large polarons", "method": {"name": "r²SCAN, by Fröhlich's model and Feynman's solution of it, from the band masses, the Born charges and the vibrations at Γ", "program": "dft", "known_error": "In our tests on six simple semiconductors and halides, the electrons' coupling lay within 20% of the value that follows from measurements in five (listed by Devreese, arXiv:cond-mat/0004497) and was half of it in CuCl (whose measured phonon we took from memory), and holes, edges of d or f bands and compounds of Pb, Bi or Po weren't tested."}, "notes": ["Spin–orbit coupling is left out. Where an edge is made of the levels of In or Se, other than s levels, it can change that carrier's mass severalfold, and the other values change with the mass.", "Masses are in electron masses, at the polar phonons' energy from each band edge, and α is the Fröhlich coupling. The model leaves out short-range forces, which can trap a carrier whatever its α.", "The remaining notes are on the crystal's structure and ground state.", "r²SCAN puts Cu's and Ag's filled d levels too high, so such a compound's gap is typically 0.6 to 1.1 eV too narrow, and can close."], "caution": "Some of these results are doubtful; see the notes after them.", "structure": {"cell": {"a": 5.697, "c": 11.362}, "sites": [["Cu", "2a", 0, 0, 0], ["Cu", "2c", 0, 0.5, 0.25], ["In", "2b", 0, 0, 0.5], ["Al", "2d", 0, 0.5, 0.75], ["Se", "8g", 0.2337, 0.2369, 0.8681]], "relaxed_in": "r²SCAN", "starting_structure": "a calculated one from the Materials Project"}, "values": {"electron_frohlich_coupling": 0.185, "electron_polaron_binding_meV": 5.3, "electron_polaron_mass_m_e": 0.11, "hole_frohlich_coupling": 0.592, "hole_polaron_binding_meV": 17, "hole_polaron_mass_m_e": 1.2, "mean_longitudinal_polar_phonon_meV": 29}, "ground_state": {"method": "r²SCAN", "program": "dft", "energy_above_hull_meV_per_atom": 4, "magnetic_order": "none"}, "notes_on_the_results": {"notes": ["ε∞ is 8.57 and ε₀ is 11.0, and 1/ε∞ − 1/ε₀, as a mean over directions, is 0.0258. The longitudinal polar modes that screen most lie between 18 and 44 meV.", "Electrons, at Γ: the conductivity mass is 0.11, and α uses ⟨√m⟩² = 0.10. Summed over the polar modes, α is 0.18, and with a mean phonon of 29 meV the length √(ħ/2mω) is 35.7 Å. The polaron is bound by 5.3 meV, and its mass is 0.11.", "Holes, at Γ: the conductivity mass is 1.0, and α uses ⟨√m⟩² = 1.1, over 3 bands. Summed over the polar modes, α is 0.59, and with a mean phonon of 29 meV the length √(ħ/2mω) is 11.1 Å. The polaron is bound by 17.2 meV, and its mass is 1.2. By direction and band, the masses run from about 0.11 to 4.4 or more, so one mass stands for them only roughly.", "Each band within 0.12 eV of an edge is calculated out to 0.4 Å⁻¹ from it, and interpolated smoothly between the calculated directions. The conductivity mass is from the carriers' mean squared speed in those bands, by Boltzmann's weights. Their kT is set to two fifths of the phonons' energy, so that a parabolic band's current would be carried at that energy.", "For the coupling and the range of masses, a band is taken as a parabola in each direction, which understates α and the polaron's mass where it flattens further out. Where it doesn't reach the phonons' energy, the parabola is fitted where it comes nearest to that, and is rough. In the coupling, a split-off band counts by its Boltzmann factor at 300 K, or is left out if it's over 0.04 eV away and flat in some direction. A polaron's mass is the conductivity mass times the factor that Feynman's whole solution gives for the ellipsoid that best fits its band.", "With so narrow a calculated gap, ε∞ and a light band's mass can be far off, and the polarons' values with them."]}, "run_times": {"this_property": ["r²SCAN DFPT Γ-point phonons, permittivity and Born charges with their ground state (8 atoms, 200 k-points, 1,792-point k-mesh for the field's response in a reduced basis): 21 min on 16 vCPUs (AMD EPYC).", "r²SCAN single point with band energies, 2 runs (8 atoms, 128 k-points): 40 s (bands at 49 k-points) and 2.0 min (bands at 169 k-points) on 4 vCPUs (Intel Xeon).", "Together these used 5.8 vCPU-hours."]}}